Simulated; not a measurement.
{"formula": "Pd14InTe", "space_group": "P4/mmm", "property": "Bader charges", "method": {"name": "r²SCAN, with Bader's analysis of the density", "program": "our DFT code", "known_error": "In our tests on over 100 crystals, our DFT code's and VASP's mean charges of an element differed by 0.01 e in the median, and by about 0.3 e at most, in perchlorates, where our DFT code's match a calculation with all the electrons."}, "notes": ["Sites are numbered by element in the order of the structure's list, and are given only where an element's atoms differ by 0.05 e or more.", "A Bader charge is not an oxidation state: in a salt it's usually smaller, and in an alloy it also counts how the atoms share the space.", "Our own script averages the atoms' charges, and gives any maximum of the density on a bond between two like atoms of a non-metal or metalloid to those atoms.", "Electrons between the atoms, as in an electride, count as an atom's unless the density has a maximum there.", "The values leave out spin–orbit coupling."], "values": {"mean_charges_e": {"Pd": -0.1, "In": 0.87, "Te": 0.46}, "charges_of_unlike_sites_e": {"Pd1": -0.04, "Pd2": -0.04, "Pd3": -0.16, "Pd4": -0.04, "Pd5": -0.11}, "mean_basin_volumes_Å3": {"Pd": 15.5, "In": 14.3, "Te": 17.7}}, "structure": {"cell": {"a": 5.721, "c": 7.605}, "sites": [["Pd", "1a", 0, 0, 0], ["Pd", "1c", 0.5, 0.5, 0], ["Pd", "2e", 0, 0.5, 0.5], ["Pd", "2f", 0, 0.5, 0], ["Pd", "8r", 0.2504, 0.2504, 0.2482], ["In", "1b", 0, 0, 0.5], ["Te", "1d", 0.5, 0.5, 0.5]], "relaxed_in": "r²SCAN", "starting_structure": "a calculated one from the Alexandria database"}, "ground_state": {"method": "r²SCAN", "program": "our DFT code", "energy_above_hull_meV_per_atom": 22, "magnetic_order": "none"}, "run_times": {"this_property": ["Our DFT code, r²SCAN single point with Bader charges (16 atoms, 864 k-points): 39 s on 16 vCPUs (Intel Xeon)."]}}